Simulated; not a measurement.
{"material": "amorphous SiO₂/largely crystalline HfO₂ with an oxide layer of 50% Nb and 50% Ti", "family": "dipole layers between amorphous silica and largely crystalline hafnia", "design": {"dopant": "Nb", "codopant": "Ti", "share": 50}, "added_cations_1e14_per_cm2": {"Nb": 3.63, "Ti": 3.63}, "method": "Learned potentials made this structure. NEP89 quenched the two films, and PET-MAD relaxed them, and then, with every mass set to 25 u, melted the middle of the stack at 5000 K, held it at 3200 K for 4.5 ps, cooled it to 1400 K in 9 ps and then to 100 K, and relaxed it. r²SCAN at 500 eV (PAW, Γ point, dipole correction) then relaxed it for up to 12 steps, towards 0.12 eV/Å. Atoms tagged 0 stayed where the potentials put them, and those tagged 2 moved as one body. The undoped stacks' and crystalline oxides' values were calculated beforehand in the DFT code, with the same PAW files. A threshold shift is the vacuum step of a blank, which is the same stack with a layer of HfO₂, less this stack's.", "check_against_measurements": "This method missed its check: for six elements, differences between mean shifts were 0.32 V off, where 0.25 was allowed and predicting no change gives 0.44. That supports a large change's direction, and not its size. The other quantities are unchecked. No measured shift was compared for Nb. Measured with Ti alone, in other stacks: about +0.25 V for 1 nm of its oxide (Maeng et al., Applied Physics Letters 96, 082905, 2010).", "limits": "There is no silicon channel, gate metal or fixed charge, and the layer was put at the interface by hand. The potentials have no explicit long-range electrostatics. PET-MAD's energies favour large dipoles more than r²SCAN's do, so it probably exaggerates differences between layers. The slab's free faces can set its gap. The melt's height is fixed by an assumed volume for each oxide, which the added thickness mostly repeats.", "note": "This is one small glass. Its step scatters from glass to glass by 0.6 to 1.2 V, depending on the layer, so only the mean of many is a prediction. A state's shares are as the DFT code divides it among the atoms, and another division would give other shares.", "zero_of_the_shifts": "The blank only adds HfO₂ to HfO₂, which should shift nothing, yet its vacuum step lies 0.26 ± 0.05 V from that of the stack with no layer, for an unknown cause. So the zero of these shifts is unsure by about that much, and those from the blank were mostly more negative than the measured ones. This layer's mean shift is negative from the blank and positive from the stack with no layer, so the calculation doesn't show which way it moves a threshold.", "threshold_shift_of_all_cells_V": {"mean": -0.101, "standard_error": 0.06, "cells": 127, "mean_from_the_stack_with_no_layer": 0.162}, "r2SCAN": {"vacuum_step_hafnia_less_silica_eV": -0.819, "slab_gap_eV": 2.393, "highest_filled_state_shares": {"O": 0.96, "Si": 0.0, "Hf": 0.04, "Nb": 0.0, "Ti": 0.0}, "lowest_empty_state_shares": {"O": 0.34, "Si": 0.0, "Hf": 0.05, "Nb": 0.57, "Ti": 0.04}, "threshold_shift_V": -0.179, "largest_force_left_eV_per_angstrom": 0.051, "dopants": {"Nb": {"effective_coordination_number": 5.4, "oxygen_bond_angstrom": 1.967, "share_of_its_oxygens_on_Si": 0.06, "share_of_its_oxygens_on_Hf": 0.61}, "Ti": {"effective_coordination_number": 4.26, "oxygen_bond_angstrom": 1.854, "share_of_its_oxygens_on_Si": 0.29, "share_of_its_oxygens_on_Hf": 0.71}}, "Si_O_Si_bridges": 44, "oxygens_on_one_Si": 8, "O_O_bonds": 0}, "structure_from_the_learned_potentials": {"cell_angstrom": [10.5, 10.5, 30.0], "elements": "O O Si Si Si Si O Si O O O Si O O O O O O O O Si Si Si Si O O O O O O O Si O O O O O O Si O Si O O O Si Si Si Si O O Si Si Si O O O Si O O O O O O Si Si Si O O O O O O Hf O O O Hf O Hf O O Hf Hf O Hf O O O O Hf O Hf Hf O O O O O O O O O O O O O O O O Hf O O Hf Hf O Hf O O O O Hf Hf Hf O Hf Hf Hf Hf O O O O O O Hf O O O O Hf Hf O O Hf Nb Nb O O O O O O O O O O O Nb O Ti O Ti Ti O Ti O Nb O O O", "tags": "01000011111001110101001001000010001001101101101111101111101100010011000011211122222122212221112211222121211111121222211212121221121122211211212111111111111111111111111111", "positions_angstrom": [[1.488, 1.186, 7.24], [3.708, 1.395, 10.268], [5.208, 3.607, 6.584], [2.001, 6.512, 8.805], [0.108, 1.765, 7.934], [2.524, 10.424, 7.014], [0.255, 3.623, 11.478], [8.719, 0.037, 12.086], [3.306, 3.146, 12.168], [3.984, 0.516, 12.667], [5.508, 4.159, 12.733], [10.142, 4.735, 8.234], [2.964, 9.984, 8.533], [9.56, 9.16, 12.19], [7.36, 8.198, 10.88], [9.685, 0.77, 16.036], [0.076, 7.246, 5.44], [5.81, 8.917, 12.856], [6.92, 10.474, 6.452], [5.166, 6.786, 14.928], [5.449, 0.636, 6.786], [6.545, 5.991, 6.726], [4.074, 4.534, 11.88], [3.738, 6.014, 6.449], [5.057, 3.62, 8.2], [6.694, 4.045, 10.312], [7.717, 6.801, 5.97], [5.443, 2.107, 6.107], [2.614, 6.814, 5.616], [1.752, 9.341, 6.082], [2.305, 7.096, 10.272], [5.653, 4.68, 9.264], [9.348, 0.839, 7.425], [1.266, 7.563, 7.809], [6.263, 6.232, 11.756], [9.539, 5.99, 7.414], [3.376, 6.123, 8.034], [3.265, 5.809, 12.426], [9.553, 4.69, 11.207], [9.103, 8.836, 6.555], [4.321, 9.499, 13.148], [0.256, 1.751, 9.541], [10.342, 3.314, 7.454], [9.581, 1.373, 11.905], [6.775, 4.688, 11.796], [9.23, 7.217, 6.37], [3.17, 1.58, 11.789], [6.774, 6.777, 15.026], [4.385, 4.889, 10.318], [9.243, 4.553, 9.598], [0.309, 2.032, 11.145], [4.172, 0.146, 9.411], [2.59, 7.196, 11.872], [8.27, 4.291, 12.204], [9.813, 6.197, 11.674], [3.463, 8.501, 12.214], [6.709, 7.703, 12.274], [7.96, 9.428, 8.65], [1.598, 1.295, 11.77], [7.603, 0.21, 10.902], [6.523, 4.466, 6.158], [3.907, 4.44, 6.021], [3.986, 0.092, 6.266], [6.964, 9.519, 10.009], [1.427, 7.761, 6.192], [8.323, 10.082, 7.223], [3.833, 4.614, 15.197], [7.127, 0.142, 16.392], [5.176, 6.732, 6.259], [1.083, 5.178, 8.845], [6.45, 5.825, 8.376], [5.37, 0.556, 8.406], [7.586, 1.102, 20.427], [0.963, 3.342, 20.013], [7.525, 4.226, 22.737], [7.25, 7.697, 16.261], [3.922, 0.053, 19.85], [9.368, 5.387, 20.913], [7.526, 8.007, 24.116], [0.53, 6.76, 22.535], [4.025, 4.232, 22.747], [5.776, 5.342, 23.021], [4.024, 8.01, 24.122], [6.577, 7.758, 19.156], [5.776, 0.098, 23.029], [0.525, 4.231, 22.747], [9.275, 1.461, 24.509], [9.004, 2.553, 20.341], [2.274, 1.466, 24.516], [4.025, 2.762, 24.14], [5.776, 1.463, 24.507], [9.881, 9.247, 19.162], [7.55, 6.444, 20.251], [1.725, 2.584, 17.574], [2.276, 9.158, 24.553], [2.275, 3.91, 24.56], [7.966, 10.222, 18.72], [9.98, 8.419, 17.415], [9.272, 3.906, 24.558], [0.528, 9.485, 22.737], [4.018, 1.512, 22.554], [1.778, 10.317, 15.475], [2.274, 6.715, 24.5], [9.268, 5.387, 16.503], [7.524, 1.508, 22.551], [2.339, 5.887, 20.837], [4.049, 2.358, 16.27], [5.75, 5.705, 20.867], [6.933, 1.944, 18.631], [5.554, 3.632, 15.149], [9.215, 3.063, 17.692], [4.013, 6.761, 22.536], [6.459, 8.937, 17.596], [0.527, 8.008, 24.121], [5.777, 9.154, 24.548], [2.275, 0.104, 23.034], [7.525, 9.481, 22.73], [10.346, 0.78, 18.473], [4.908, 0.029, 17.853], [4.024, 9.485, 22.737], [0.206, 6.788, 16.571], [0.525, 2.761, 24.141], [3.73, 6.399, 16.396], [9.276, 6.711, 24.488], [0.489, 1.561, 20.473], [9.275, 5.342, 23.02], [2.275, 5.348, 23.025], [4.08, 6.642, 20.146], [5.754, 0.279, 20.819], [5.778, 3.908, 24.559], [5.816, 1.862, 14.242], [2.183, 0.463, 20.812], [5.774, 6.714, 24.487], [0.527, 1.513, 22.554], [7.525, 2.759, 24.137], [1.087, 8.539, 19.817], [9.36, 0.112, 20.895], [9.274, 9.151, 24.546], [3.962, 5.936, 18.278], [0.563, 6.792, 20.442], [9.277, 0.098, 23.03], [3.957, 8.586, 19.923], [7.524, 6.754, 22.533], [9.824, 4.188, 19.304], [0.994, 0.987, 16.649], [8.485, 1.263, 17.447], [1.308, 2.393, 15.115], [4.143, 9.568, 14.763], [7.051, 5.138, 15.23], [4.65, 8.194, 17.041], [5.272, 9.561, 10.124], [2.348, 10.491, 17.869], [7.756, 2.587, 15.861], [7.875, 5.069, 18.749], [4.164, 2.119, 19.244], [2.264, 7.859, 16.4], [7.578, 7.282, 13.622], [3.292, 9.501, 16.501], [1.292, 7.484, 12.738], [5.143, 2.086, 17.863], [8.014, 0.168, 13.524], [7.913, 4.384, 16.964], [7.286, 1.109, 14.819], [5.908, 3.805, 17.125], [10.036, 7.53, 12.962], [10.15, 7.239, 14.725], [2.38, 3.498, 16.084], [0.292, 5.895, 18.66], [1.775, 5.31, 16.358], [9.103, 7.801, 20.265]]}, "structure_after_r2SCAN": {"cell_angstrom": [10.5, 10.5, 30.0], "elements": "O O Si Si Si Si O Si O O O Si O O O O O O O O Si Si Si Si O O O O O O O Si O O O O O O Si O Si O O O Si Si Si Si O O Si Si Si O O O Si O O O O O O Si Si Si O O O O O O Hf O O O Hf O Hf O O Hf Hf O Hf O O O O Hf O Hf Hf O O O O O O O O O O O O O O O O Hf O O Hf Hf O Hf O O O O Hf Hf Hf O Hf Hf Hf Hf O O O O O O Hf O O O O Hf Hf O O Hf Nb Nb O O O O O O O O O O O Nb O Ti O Ti Ti O Ti O Nb O O O", "tags": "01000011111001110101001001000010001001101101101111101111101100010011000011211122222122212221112211222121211111121222211212121221121122211211212111111111111111111111111111", "positions_angstrom": [[1.488, 1.186, 7.24], [3.696, 1.418, 10.228], [5.208, 3.607, 6.584], [2.001, 6.512, 8.805], [0.108, 1.765, 7.934], [2.524, 10.424, 7.014], [0.283, 3.642, 11.464], [8.728, 0.062, 12.03], [3.329, 3.162, 12.142], [4.018, 0.524, 12.594], [5.527, 4.178, 12.71], [10.142, 4.735, 8.234], [2.964, 9.984, 8.533], [9.586, 9.196, 12.102], [7.378, 8.209, 10.829], [9.707, 0.835, 15.909], [0.076, 7.246, 5.44], [5.824, 8.915, 12.78], [6.92, 10.474, 6.452], [5.19, 6.853, 14.816], [5.449, 0.636, 6.786], [6.545, 5.991, 6.726], [4.09, 4.552, 11.867], [3.738, 6.014, 6.449], [5.057, 3.62, 8.2], [6.691, 4.013, 10.295], [7.717, 6.801, 5.97], [5.443, 2.107, 6.107], [2.614, 6.814, 5.616], [1.752, 9.341, 6.082], [2.304, 7.099, 10.265], [5.653, 4.68, 9.264], [9.348, 0.839, 7.425], [1.266, 7.563, 7.809], [6.308, 6.226, 11.7], [9.539, 5.99, 7.414], [3.376, 6.123, 8.034], [3.288, 5.829, 12.41], [9.566, 4.691, 11.196], [9.103, 8.836, 6.555], [4.348, 9.512, 13.087], [0.269, 1.752, 9.538], [10.342, 3.314, 7.454], [9.581, 1.408, 11.884], [6.799, 4.679, 11.766], [9.23, 7.217, 6.37], [3.183, 1.598, 11.756], [6.792, 6.813, 14.94], [4.392, 4.908, 10.308], [9.239, 4.551, 9.593], [0.326, 2.049, 11.136], [4.172, 0.146, 9.411], [2.598, 7.208, 11.858], [8.286, 4.274, 12.184], [9.807, 6.204, 11.65], [3.461, 8.522, 12.175], [6.731, 7.706, 12.212], [7.96, 9.428, 8.65], [1.61, 1.314, 11.77], [7.601, 0.238, 10.86], [6.523, 4.466, 6.158], [3.907, 4.44, 6.021], [3.986, 0.092, 6.266], [6.959, 9.536, 9.987], [1.427, 7.761, 6.192], [8.323, 10.082, 7.223], [3.867, 4.666, 15.122], [7.164, 0.168, 16.31], [5.176, 6.732, 6.259], [1.083, 5.178, 8.845], [6.45, 5.825, 8.376], [5.37, 0.556, 8.406], [7.608, 1.113, 20.309], [0.983, 3.358, 19.877], [7.547, 4.23, 22.605], [7.274, 7.715, 16.186], [3.957, 0.082, 19.767], [9.395, 5.385, 20.775], [7.548, 8.011, 23.984], [0.552, 6.764, 22.402], [4.047, 4.236, 22.614], [5.798, 5.346, 22.888], [4.045, 8.014, 23.989], [6.603, 7.779, 19.047], [5.798, 0.102, 22.896], [0.547, 4.235, 22.614], [9.297, 1.465, 24.376], [9.019, 2.561, 20.18], [2.296, 1.47, 24.384], [4.047, 2.766, 24.008], [5.797, 1.467, 24.374], [9.924, 9.265, 19.07], [7.577, 6.454, 20.124], [1.698, 2.658, 17.449], [2.297, 9.162, 24.42], [2.297, 3.914, 24.427], [7.998, 10.239, 18.623], [9.996, 8.482, 17.303], [9.294, 3.91, 24.426], [0.55, 9.489, 22.604], [4.04, 1.517, 22.421], [1.849, 10.415, 15.342], [2.296, 6.72, 24.367], [9.314, 5.413, 16.369], [7.546, 1.512, 22.419], [2.372, 5.903, 20.695], [4.041, 2.423, 16.205], [5.775, 5.712, 20.731], [6.958, 1.952, 18.504], [5.566, 3.646, 15.075], [9.224, 3.087, 17.545], [4.035, 6.765, 22.403], [6.473, 8.965, 17.504], [0.549, 8.012, 23.988], [5.799, 9.158, 24.416], [2.297, 0.108, 22.901], [7.547, 9.485, 22.597], [10.359, 0.81, 18.339], [4.923, 0.074, 17.762], [4.045, 9.489, 22.604], [0.22, 6.843, 16.49], [0.547, 2.765, 24.008], [3.746, 6.47, 16.287], [9.298, 6.715, 24.356], [0.514, 1.581, 20.351], [9.297, 5.346, 22.888], [2.297, 5.352, 22.892], [4.113, 6.664, 20.03], [5.787, 0.281, 20.702], [5.8, 3.912, 24.426], [5.761, 1.85, 14.205], [2.196, 0.474, 20.68], [5.795, 6.718, 24.354], [0.549, 1.517, 22.421], [7.547, 2.763, 24.004], [1.13, 8.54, 19.687], [9.387, 0.127, 20.771], [9.296, 9.155, 24.414], [3.984, 5.972, 18.148], [0.598, 6.803, 20.317], [9.299, 0.102, 22.897], [3.993, 8.616, 19.788], [7.545, 6.759, 22.4], [9.849, 4.203, 19.165], [1.011, 1.057, 16.498], [8.514, 1.272, 17.358], [1.344, 2.48, 14.974], [4.195, 9.595, 14.697], [7.053, 5.176, 15.131], [4.668, 8.243, 16.948], [5.268, 9.566, 10.12], [2.348, 10.565, 17.748], [7.768, 2.628, 15.686], [7.914, 5.114, 18.602], [4.189, 2.159, 19.164], [2.274, 7.937, 16.32], [7.613, 7.309, 13.55], [3.318, 9.56, 16.427], [1.309, 7.479, 12.735], [5.153, 2.128, 17.771], [7.996, 0.158, 13.454], [7.946, 4.419, 16.825], [7.265, 1.13, 14.73], [5.95, 3.831, 17.031], [10.04, 7.57, 12.904], [10.123, 7.32, 14.659], [2.381, 3.579, 15.976], [0.32, 5.912, 18.524], [1.798, 5.398, 16.222], [9.138, 7.807, 20.134]]}, "run_times": ["melt and quench of 2 cells with the learned potential PET-MAD, 64 runs (170 atoms): 3,146 to 6,176 s each on 4 vCPUs (AMD EPYC, Intel Xeon).", "r²SCAN relaxation, 128 runs (170 atoms): 121 to 944 s each on 16 vCPUs (AMD EPYC, Intel Xeon).", "HSE06 single point, 4 runs (170 atoms): 525 to 1,645 s each on 16 vCPUs (AMD EPYC, Intel Xeon)."]}